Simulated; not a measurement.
{"formula": "YMn3(BO3)4", "space_group": "R3", "property": "relaxed structure and formation energy", "method": {"name": "r²SCAN+U (U = 1.7 eV on Mn)", "program": "dft", "known_error": "On oxides and halides with a U in our tests, it missed measured formation enthalpies by 0.03 eV per atom and volumes by 1% on average. Its competing phases and elements may have used one too. Put on one zero, their energies agreed within 0.13 meV per atom in nine of ten, but about one magnetic run in fifty ended in another state."}, "notes": ["A learned potential took the relaxation's first steps, and DFT finished it. No distortion of lower symmetry was looked for, except any that an order of spins or orbitals brings, so the crystal may be unstable against one.", "The hull is built from a list of measured and predicted phases of these elements, in the same method. Most of those were relaxed by a learned potential and then loosely by DFT, which in a few left the potential's cell as it was.", "The energies of the metals with a U, and of O₂, F₂ and Cl₂, each have a shift that is fitted to measured formation enthalpies.", "A label such as B1 counts that element's sites, in the structure's order.", "Our list of phases has no other structure of this formula, so none was compared.", "In our tests on oxides, the gap in r²SCAN with a U missed measured ones by 0.5 eV on average, and was about as often too wide as too narrow.", "r²SCAN+U can choose the wrong magnetic order, or give one to a crystal that really has none.", "With a U, an order of the d orbitals can distort a crystal far more than it really does."], "caution": "Some of these results are doubtful; see the notes after them.", "structure": {"cell": {"a": 9.433, "c": 7.718}, "sites": [["Y", "3a", 0, 0, 0], ["Mn", "9b", 0.0015, 0.552, 0.0212], ["B", "3a", 0, 0, 0.521], ["B", "9b", 0.1184, 0.337, 0.8593], ["O", "9b", 0.0177, 0.1956, 0.1882], ["O", "9b", 0.0223, 0.602, 0.5684], ["O", "9b", 0.1402, 0.4508, 0.4869], ["O", "9b", 0.1465, 0.1452, 0.5224]], "relaxed_in": "r²SCAN+U (U = 1.7 eV on Mn)", "before_relaxation": {"source": "a guess, made by putting other elements into a known structure and scaling its cell", "space_group": "R32", "cell": {"a": 9.699, "c": 7.682}, "sites": [["Y", "3a", 0, 0, 0], ["Mn", "9d", 0.5467, 0, 0], ["B", "3b", 0, 0, 0.5], ["B", "9e", 0.4524, 0, 0.5], ["O", "9e", 0.595, 0, 0.5], ["O", "9e", 0.8566, 0, 0.5], ["O", "18f", 0.0201, 0.2073, 0.182]]}}, "values": {"formation_energy_eV_per_atom": -2.604, "energy_above_hull_meV_per_atom": 28, "band_gap_eV": 0.97, "gap_is_direct": false, "least_direct_gap_eV": 1.21, "density_g_per_cm3": 4.1, "volume_Å3_per_atom": 9.91, "magnetic_order": "ferromagnetic", "kind_of_order_is_decided_in_this_method": true, "net_moment_μB_per_formula_unit": 12.0, "dimensions_of_bonding": 3, "is_polar": true, "nearest_neighbours_Å": {"B–O": 1.35, "Mn–O": 1.91, "Y–O": 2.29}, "neighbours": {"Y": "9 O (3 at 2.29, 3 at 2.38 and 3 at 2.79 Å)", "Mn": "6 O at 1.91 to 2.22 Å [MnO₆ octahedron, uneven bonds, angles 73 to 101°]", "B1 and B2": "3 O at 1.35 to 1.39 Å", "O1 and O3": "1 B at 1.35 to 1.38 Å, 1 Mn at 1.91 to 2.10 Å and 1 Y at 2.29 to 2.38 Å", "O2": "1 B at 1.39 Å, 2 Mn at 1.92 and 2.22 Å and 1 Y at 2.79 Å", "O4": "1 B at 1.38 Å and 2 Mn at 2.01 Å"}, "shortest_distances_of_other_pairs_Å": {"Y–B": 3.0, "Mn–Mn": 3.19, "Y–Mn": 3.68}, "lowest_mixture_of_other_formulas": [{"formula": "MnB4O7", "space_group": "Pbca", "share_of_atoms": 0.6, "formation_energy_eV_per_atom": -2.604, "structure_is_from": "the Materials Project"}, {"formula": "YMn2O5", "space_group": "Pbam", "share_of_atoms": 0.4, "formation_energy_eV_per_atom": -2.673, "structure_is_from": "the Materials Project"}], "energy_above_that_mixture_meV_per_atom": 28}, "notes_on_the_results": {"notes": ["The crystal's relaxation began in space group R32 with 20 atoms in the primitive cell, and didn't keep that symmetry.", "Through its 9 O, Y shares edges with 3 Mn and 3 B, and corners with 6 Mn and 3 B. Through its 6 O, Mn shares edges with 1 Y and 2 Mn, and corners with 2 Y and 6 B. Through its 3 O, B1 shares corners with 6 Mn. Through its 3 O, B2 shares an edge with 1 Y, and corners with 1 Y and 4 Mn.", "The formation energy is relative to hcp Y (ferromagnetic in r²SCAN, unlike the real metal; the moments lower that metal by about 40 meV per Y atom), Mn's fitted energy, α-rhombohedral B and O₂'s fitted energy.", "Occupations of the d shells' natural orbitals, out of 1 for each spin, with U = 1.7 eV on Mn: Mn, majority 1.00 × 2, 0.99, 0.98, 0.46 and minority 0.22, 0.14, 0.07, 0.05 × 2.", "The electrons with a U may settle in several states, and this is the lowest that a search found in this cell. The orbitals with a U have less symmetry than the starting structure, and the atoms were free to follow.", "The band gap is indirect, from the zone-boundary point k = (0.5, 0.5, 0) to Γ. Both edges of the gap belong to the majority spin. The least direct gap within one spin lies at the zone-boundary point k = (0.5, 0, 0.5). Here k is in the reciprocal axes of the conventional cell."]}, "run_times": {"relaxation_and_ground_state": ["The learned potential PET-OMat, first guess at the structure, which DFT may not use (20 atoms): 12 s on 4 vCPUs (Intel Xeon).", "r²SCAN+U single point, 10 runs (20 atoms, spin-polarised): from 13 s (3×3×3 k-mesh, light settings) to 61 s (54 k-points) on 4 vCPUs (AMD EPYC), summing to 4.7 min.", "r²SCAN+U single point, 17 runs (spin-polarised): from 7 s (20 atoms, 100 k-points, light settings) to 5.6 min (80 atoms, 64 k-points) on 16 vCPUs (AMD EPYC), summing to 18 min.", "r²SCAN+U search for the lowest filling of the orbitals, 3 runs (20 atoms, 3×3×3 k-mesh, spin-polarised, light settings): 16 s to 1.8 min each on 4 vCPUs (AMD EPYC), summing to 2.4 min.", "r²SCAN+U relaxation, 3 runs (spin-polarised): from 12 s (20 atoms, 54 k-points, 2 steps) to 3.8 min (80 atoms, 18 k-points, 8 steps) on 16 vCPUs (AMD EPYC), summing to 4.9 min.", "r²SCAN+U single point with band energies, 2 runs (20 atoms, 256 k-points, spin-polarised): 31 s (bands at 47 k-points) and 37 s (bands at 137 k-points) on 16 vCPUs (AMD EPYC).", "Together these used 7.0 vCPU-hours."]}}